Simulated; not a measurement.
{"title": "Selective deposition: H₂ [hydrogen] on what MoCl₅ [molybdenum pentachloride] leaves on TiN(111), with a full layer of O in the places of the next N, and H on one O in three", "notation": "A star marks what is bound to the surface. Where an atom is called the face's, it may be the fragment's.", "series": [{"series": "Selective deposition: H₂ [hydrogen] on what MoCl₅ [molybdenum pentachloride] leaves on each surface", "what_changes": "the surface"}, {"series": "Selective deposition: H₂ [hydrogen] on what each precursor leaves on TiN(111), with a full layer of O in the places of the next N, and H on one O in three", "what_changes": "the precursor"}, {"series": "Selective deposition: each co-reactant on what MoCl₅ [molybdenum pentachloride] leaves on TiN(111), with a full layer of O in the places of the next N, and H on one O in three", "what_changes": "the co-reactant"}], "method": {"slab": "The slab was cut from the bulk crystal, with 7 atomic layers, of which 4 are Ti. The lowest 3 are held at the bulk's places. A held layer of O covers its back. It carries the product of the fastest first reaction that was found, O–H* + MoCl₅ → O–MoCl₄* + HCl. For this record DFT relaxed all but the 48 held atoms of the slab's 116 (MoTi₄₈N₃₆H₃O₂₄Cl₄), in a periodic cell of 10.35 by 10.35 Å at 120° (0.93 nm²) that is 27.5 Å high.", "dft": "Plane-wave PAW DFT, with a cutoff of 540 eV (around which the plane waves fade out), a 3×3 mesh of k-points shifted from Γ by 0.5 and 0.5 of a step, Gaussian smearing of 0.2 eV and a dipole correction. Each gas is one molecule in a box, at the same cutoff. Structures were converged on r²SCAN+rVV10's own forces, to 0.03 eV/Å unless a doubt says otherwise, by our optimiser, in which a learned potential only chooses the next point. Each energy is then a single point with a search for lower electronic states, magnetic ones included. The values in optB88-vdW, rev-vdW-DF2 and RPBE are such single points on r²SCAN+rVV10's structures, and not those methods' own minima or saddles. RPBE has no dispersion term, so can put a state that dispersion binds, as it does a large adsorbed molecule, far too high.", "search_for_poses": "The bound state is the lowest unreacted one that the searches for reactions met, so only places near the reacting sites were tried.", "search_for_reactions": "The sorts of reaction were chosen by rule, from the molecule's groups and the face's sites. Each was searched with the potential PET-MAD (PET-MAD-S 1.6, learned from r²SCAN without spin), with D3(BJ) added, from many docked starts at a few sites of each kind, by climbing from half-made bonds and by driving them. DFT followed the likeliest paths of the likeliest sorts, going by their tops and by how firmly their products are held. A product is its own path's, where one was joined, and a lower one may lie at another site. No barrier was searched for between the gas, the bound state and a path's own start. A lower path, or another reaction altogether, may exist.", "warnings": "The optimiser's points go through the program's interface for dynamics, which can warn of a trajectory's energy whenever the search jumps to an unrelated structure. A real change of electronic state at a given structure shows against its single point, and is then listed as a doubt.", "states": "All of these are r²SCAN+rVV10's, unless a key names another method. An atom's number is its place in the cell, and a bonded neighbour is any atom within about 1.3 times the sum of the covalent radii, which at a saddle can be a mere contact. An imaginary wavenumber is from DFT's curvature along a direction that the optimiser's model gave, so its size is a lower limit. Atoms' moments are Hirshfeld's. The dipole is the whole cell's, and is positive where its positive end is on top. Lists of vibrations hold the other atoms still, and so can give a smaller imaginary one. Positions are those of the molecule and the atoms that hold it, with the vacuum along +z."}, "known_errors": ["This method's transition states missed our check against measurements: r²SCAN+rVV10 put 18 of 19, mostly of small molecules on silicon and metals, lower against the gas than experiments do, and was off by 0.38 eV on average (76% of their mean size, or 3.7 decades in a rate at 250 °C), and rev-vdW-DF2 by 0.30 eV (59%). A second check judged r²SCAN+rVV10's mean errors by pass marks that we fixed beforehand. Its measurements are mostly of small molecules, and its desorptions mostly of weakly bound ones, near 200 K. The 55 free-energy barriers to desorption from metals were 22% off, mostly too high, which passes, but is no better than guessing one value for all (rev-vdW-DF2 was 30% off, mostly too low, and misses). Without Au and Ag r²SCAN+rVV10's error is 32%, which would miss. The 31 on bare oxides and graphite were 18% off, which passes (rev-vdW-DF2 was 29% off, and misses). The 20 prefactors of desorption were 1.5 decades off, mostly too high, which only just passes, but is no better than guessing one value for all. The 16 free-energy barriers to a first reaction on metals were 26% off, mostly too low, which misses (rev-vdW-DF2 was 26% off, mostly too low, and misses). The 14 free-energy barriers to a layer's decomposition on metals were 51% off, mostly too high, which misses, and is no better than guessing one value for all (rev-vdW-DF2 was 50% off, and misses). The worst was four times too high, in a perfect layer that left its fragments no free site, and 3 more layers gave no value. The 10 chances that a precursor reacts at a collision were 4.2 decades off, too high in 8, which misses, and is no better than guessing one value for all (rev-vdW-DF2 was 4.0 decades off, too high in 8, and misses). About half of those references are our estimates from the dose that saturates a face, whereas the calculation is for its best site. The 12 chances that H₂ or CH₄ reacts at a collision with a metal were 1.6 decades off, too high in 12, which passes (rev-vdW-DF2 was 1.0 decades off, too high in 10, and passes). The 43 full layers' densities were 27% off, which misses. On metals the outcome was right for 42 of 43 molecules that react on heating, and 18 of 27 that leave whole, which misses. Another 5 of its slowest cases hadn't ended. No rate was checked for a precursor of Mo, Ru or Hf, on a native oxide, or for any precursor on a layer.", "In r²SCAN+rVV10, 39 bound states moved by 0.02 eV on average (1% of the binding), and by 0.2 eV at most. The tops of 34 fastest reactions moved by 0.11 eV (11% of the barrier): four were lower by 0.1 to 0.5 eV, and three were higher, the worst by 0.8 and 1.2 eV. Once a slower reaction's top fell by 0.5 eV, which made it the fastest. Both searches share their potentials and their rules for sites, so they can miss the same path.", "Outside the rates, energies are electronic ones, extrapolated to no smearing, with no zero-point, thermal or entropy terms and no spin–orbit coupling. They hold for this slab and coverage, and the slab's size wasn't varied for this case.", "The face is one ideal slab, without steps, defects or impurities other than any that its description names, and it carries one such molecule in each cell.", "These are calculated steps on ideal slabs, and no forecast of whether or where a film grows, even where the methods agree. A rule that we built on such steps called 22 of 50 published cases of selective deposition rightly (44%), where always saying “no selectivity” gets 25.", "Our oxidised TiN ends in a closed, ordered layer, in which each O is bonded to three Ti, with no terminal OH or open Ti. In r²SCAN+rVV10 at 250 °C, eight inhibitors reacted 3 to 26 decades more slowly on it than on our amorphous TiO₂, so a real, disordered oxide on TiN may be far more reactive."], "doubts": ["The full, ordered layer is an idealised ending.", "The fragment is taken as given. By r²SCAN+rVV10 at 250 °C and 10 Pa it forms at 10^4.1 s⁻¹ for each site. That first reaction has doubts of its own."], "reactions": [{"sort": "transfer of its hydrogen to the fragment's Cl", "equation": "MoCl₄* + H₂ → MoHCl₃* + HCl", "outcome": "DFT joined no sound path from the reactants to the product. A proposed top converged to a saddle, which wasn't followed down, and is given as an approximate top. The products were searched for apart.", "doubts": ["Some of these results are doubtful; see the notes after them."], "values": [{"quantity": "energy of the approximate top, from the reactants apart", "eV": {"r²SCAN+rVV10": 0.86, "optB88-vdW": 0.96, "rev-vdW-DF2": 0.96, "RPBE": 0.99}, "agreement": "The slab's 3 methods with dispersion agree on the sign, and span 0.10 eV, or 12% of r²SCAN+rVV10's value. RPBE, without dispersion, has the same sign as r²SCAN+rVV10."}, {"quantity": "reaction energy with the by-product in the gas, from the reactants apart", "eV": {"r²SCAN+rVV10": 1.15, "optB88-vdW": 1.16, "rev-vdW-DF2": 1.09, "RPBE": 0.8}, "agreement": "The slab's 3 methods with dispersion agree on the sign, and span 0.07 eV, or 6% of r²SCAN+rVV10's value. RPBE, without dispersion, has the same sign as r²SCAN+rVV10."}], "states": [{"state": "the approximate top", "lengths_Å": {"H118–Cl114": 1.33, "Mo112–H117": 1.7, "H117–H118": 1.63, "Mo112–Cl114": 2.69}, "bonded_neighbours_Å": {"Mo112": "H117 1.70, Cl115 2.25, Cl113 2.37, Cl116 2.37, Cl114 2.69", "Cl114": "H118 1.33, Mo112 2.69", "H117": "Mo112 1.70", "H118": "Cl114 1.33"}, "bader_charges_e": {"Mo112": 1.68, "Cl114": -0.35, "H117": -0.29, "H118": 0.34}, "moments_muB": {"cell": 2.38, "Mo112": 2.01, "Cl114": 0.03, "H117": 0.01, "H118": 0.0}, "work_function_eV": 5.45, "dipole_e_Å": 0.24}, {"state": "the surface after the step", "is": "a minimum", "lengths_Å": {"Mo112–H117": 1.67}, "bonded_neighbours_Å": {"Mo112": "H117 1.67, O89 2.01, Cl115 2.24, Cl113 2.40, Cl116 2.41", "H117": "Mo112 1.67"}, "bader_charges_e": {"Mo112": 1.8, "H117": -0.24}, "moments_muB": {"cell": 1.98, "Mo112": 1.61, "H117": -0.02}, "work_function_eV": 5.71, "dipole_e_Å": 0.11}], "vibrations_at_its_top": {"method": "r²SCAN+rVV10, harmonic, with imaginary wavenumbers written as negative", "moving_atoms": "H2Cl", "zero_point_energy_less_the_reactants_eV": 0.09, "wavenumbers_per_cm": [2363, 1803, 732, 678, 434, 175, 99, 89, -346]}, "positions_Å": {"the approximate top": "Mo112 -0.01 6.08 17.91; Cl113 2.35 6.38 18.02; Cl114 0.00 8.76 18.17; Cl115 -0.01 3.84 18.15; Cl116 -2.36 6.39 18.02; H117 -0.01 6.38 19.58; H118 0.00 7.98 19.25", "the surface after the step": "O89 0.00 5.97 15.47; Mo112 0.03 5.95 17.49; Cl113 2.38 6.20 17.86; Cl115 0.00 4.05 18.68; Cl116 -2.33 6.23 17.86; H117 0.03 7.38 18.35"}, "notes_on_the_results": {"doubts": ["Its saddle is DFT's version of a proposed path's top, and wasn't joined to the reactants and the product, so a higher one may lie on the way."]}}], "rates": {"about": "Rates are by transition-state theory, from each named method's energies on r²SCAN+rVV10's structures, with a value for each temperature. The spread is the range of the methods' logarithms. rev-vdW-DF2 and optB88-vdW are close kin, so their agreement shows little. Gases are ideal, with their translation, rigid rotation, symmetry number and spin. Calculated vibrations are r²SCAN+rVV10's harmonic ones, of the whole molecule and of the surface's light atoms that it engages. A small imaginary one counts as real, and any under 50 cm⁻¹ is raised to that. Every site is taken to cover 0.2 nm², to match the calculated one, to ignore its neighbours and to trap each molecule that strikes it while it's empty. Desorption follows from that by detailed balance. “At once” marks a constant over kT/h, about 10¹³ s⁻¹, where this theory fails and no spread is given. A reaction's rate is how fast an unreacted site is converted for good, if that were its only reaction. A product can fall back until its by-product leaves, or until a further step uses it up, which is assumed to take a second. Only the time that a site spends unreacted is counted, so a rate can exceed that step's. The rate includes the wait for a molecule, so it can't exceed the collisions, and methods that all reach that limit may still differ on the barrier. Tunnelling, other conformers and a weakly bound molecule's free gliding are left out, so the spread isn't the whole error. These are single steps on an ideal face, and not rates of growth.", "celsius": [150, 250, 350, 450], "gas_pressure_Pa": 10, "log10_collisions_with_a_site_per_second": [5.3, 5.2, 5.2, 5.1], "reactions": [{"equation": "MoCl₄* + H₂ → MoHCl₃* + HCl", "note": "An approximate top stands in for its transition state, so its rate is rough.", "vibrations": "calculated", "log10_chance_that_a_colliding_molecule_reacts_before_it_leaves": {"r²SCAN+rVV10": [-13.5, -11.1, -9.6, -8.5], "rev-vdW-DF2": [-14.2, -11.9, -10.3, -9.2], "optB88-vdW": [-14.3, -11.9, -10.3, -9.2], "spread": [0.8, 0.8, 0.7, 0.7]}, "log10_rate_per_site_per_second": {"r²SCAN+rVV10": [-8.2, -5.9, -4.4, -3.3], "rev-vdW-DF2": [-9.0, -6.7, -5.1, -4.0], "optB88-vdW": [-9.1, -6.7, -5.2, -4.0], "spread": [0.9, 0.8, 0.8, 0.7]}}]}, "notes_on_the_results": {"doubts": ["No bound state of the whole molecule was found."]}, "run_times": ["r²SCAN+rVV10 relaxation, with the learned potential PET-MAD choosing the steps, 10 runs (116 to 118 atoms): 273 to 3,081 s each on 32 vCPUs (AMD EPYC, Intel Xeon).", "r²SCAN+rVV10 single point, with a search for lower electronic states, 15 runs (116 to 118 atoms): 217 to 981 s each on 32 vCPUs (AMD EPYC, Intel Xeon).", "r²SCAN+rVV10 relaxation of a molecule in the DFT code, with the learned potential PET-MAD choosing the steps, 3 runs (2 atoms): 13 to 23 s each on 8 vCPUs (AMD EPYC, Intel Xeon).", "r²SCAN+rVV10 single point of a molecule in the DFT code, with a search for lower electronic states, 3 runs (2 atoms): 18 to 30 s each on 8 vCPUs (AMD EPYC, Intel Xeon).", "search for the step's paths with the learned potential PET-MAD and D3(BJ) (118 atoms): 2,174 s on 16 vCPUs (Intel Xeon).", "r²SCAN+rVV10 search for saddles and their ends in the DFT code, with the learned potential PET-MAD choosing the steps, 2 runs (118 atoms): 4,076 to 8,088 s each on 32 vCPUs (AMD EPYC).", "anneals by molecular dynamics, and relaxations with a learned potential, and not DFT, 2 runs (116 atoms): 30 to 48 s each on one shared H100.", "rev-vdW-DF2 single point of a molecule in the DFT code, with a search for lower electronic states, 3 runs (2 atoms): 10 to 56 s each on 8 vCPUs (AMD EPYC, Intel Xeon).", "optB88-vdW single point of a molecule in the DFT code, with a search for lower electronic states, 3 runs (2 atoms): 10 to 66 s each on 8 vCPUs (AMD EPYC, Intel Xeon).", "RPBE single point of a molecule in the DFT code, with a search for lower electronic states, 3 runs (2 atoms): 6 to 32 s each on 8 vCPUs (AMD EPYC, Intel Xeon).", "rev-vdW-DF2 single point, with a search for lower electronic states, 4 runs (116 to 118 atoms): 212 to 551 s each on 32 vCPUs (AMD EPYC, Intel Xeon).", "optB88-vdW single point, with a search for lower electronic states, 4 runs (116 to 118 atoms): 166 to 570 s each on 32 vCPUs (AMD EPYC, Intel Xeon).", "RPBE single point, with a search for lower electronic states, 4 runs (116 to 118 atoms): 116 to 361 s each on 32 vCPUs (AMD EPYC, Intel Xeon).", "rev-vdW-DF2 single points on 4 structures in the DFT code, with a search for lower electronic states (118 atoms): 1,292 s on 32 vCPUs (AMD EPYC).", "optB88-vdW single points on 4 structures in the DFT code, with a search for lower electronic states (118 atoms): 1,252 s on 32 vCPUs (Intel Xeon).", "RPBE single points on 4 structures in the DFT code, with a search for lower electronic states (118 atoms): 721 s on 32 vCPUs (AMD EPYC).", "search for the lowest product with the learned potential PET-MAD and D3(BJ) (118 atoms): 160 s on 16 vCPUs (Intel Xeon).", "r²SCAN+rVV10 search near a path's top in the DFT code, with the learned potential PET-MAD choosing the steps (118 atoms): 1,183 s on 32 vCPUs (AMD EPYC).", "r²SCAN+rVV10 force constants by finite differences in the DFT code, 4 runs (116 to 118 atoms): 355 to 7,892 s each on 32 vCPUs (AMD EPYC, Intel Xeon).", "r²SCAN+rVV10 force constants by finite differences in the DFT code, 2 runs (2 atoms): 25 to 154 s each on 8 vCPUs (AMD EPYC, Intel Xeon)."]}